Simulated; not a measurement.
{"formula": "Y13Sc3", "space_group": "Amm2", "property": "plasma frequency and Fermi velocity", "method": {"name": "r²SCAN", "program": "The DFT code and BoltzTraP2 26.3.1", "known_error": "In our tests on 28 metals, its plasma frequencies missed the measured ones by 13% in the median and were mostly too high, most of all in the magnets Fe and FeSn, at 1.7 and 2.6 times the measured."}, "notes": ["BoltzTraP2 interpolated the bands from 1269 irreducible k-points. The sums over the Fermi surface are at 300 K, without spin–orbit coupling. The plasma frequency is Drude's, unscreened. All electrons are taken to have one mean free path λ, which isn't calculated. Correlations that make electrons heavier are left out.", "These are the figures of the magnetic order that is given, and can change much with that order.", "The remaining notes are on the crystal's structure and ground state.", "r²SCAN can give a metal moments that are too large, or that the real one lacks, and can choose the wrong order."], "values": {"plasma_frequency_eV": 2.27, "rms_fermi_velocity_1e5_m_per_s": 2.73, "resistivity_times_mean_free_path_1e-16_ohm_m2": 28.0, "lowest_plasma_frequency_eV": 2.15, "highest_plasma_frequency_eV": 2.48, "resistivity_times_mean_free_path_along_best_axis_1e-16_ohm_m2": 23.2, "resistivity_times_mean_free_path_along_worst_axis_1e-16_ohm_m2": 31.3, "spin_polarisation_of_current_percent": 23}, "structure": {"cell": {"a": 7.168, "b": 11.552, "c": 12.378}, "sites": [["Y", "2a", 0, 0, 0], ["Y", "2a", 0, 0, 0.4947], ["Y", "2b", 0.5, 0, 0.0012], ["Y", "4c", 0.2505, 0, 0.7439], ["Y", "4d", 0, 0.2417, 0.168], ["Y", "4e", 0.5, 0.2465, 0.1642], ["Y", "8f", 0.2529, 0.2461, 0.4146], ["Sc", "2b", 0.5, 0, 0.493], ["Sc", "4c", 0.2558, 0, 0.2524]], "relaxed_in": "r²SCAN", "starting_structure": "a calculated one from the Alexandria database"}, "ground_state": {"method": "r²SCAN", "program": "dft", "energy_above_hull_meV_per_atom": 27, "magnetic_order": "ferromagnetic"}, "notes_on_the_results": {"notes": ["The plasma frequency is 2.48 eV along b, 2.16 along a and 2.15 along c, with a root mean square of 2.27.", "The resistivity times λ is 23.2 × 10⁻¹⁶ Ω m² along b, 31.3 along c and 31.3 along a, with a harmonic mean of 28.0.", "The mean plasma frequency is 1.78 eV for the majority spin and 1.41 eV for the minority spin, which add in squares. In these sums the two spins have 0.42 and 0.43 states per eV and atom, with root-mean-square velocities of 3.03 and 2.39 × 10⁵ m/s. With one relaxation time, the current's spin polarisation is 23%, in favour of the majority spin."]}, "run_times": {"this_property": ["r²SCAN single point with band energies, 11 runs (16 atoms, 180 k-points, spin-polarised): from 95 s (bands at 39 k-points) to 4.0 min (bands at 320 k-points) on 16 vCPUs (AMD EPYC), summing to 31 min.", "BoltzTraP2, band interpolation and Boltzmann transport, 5 runs (16 atoms): from 4 s (28 bands, 39 irreducible k-points) to 13 s (32 bands, 1,269 irreducible k-points) on 4 vCPUs (AMD EPYC), summing to 32 s.", "Together these used 8.3 vCPU-hours."]}}